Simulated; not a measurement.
{"formula": "PbIBr", "space_group": "Pnma", "property": "point defect", "of": {"defect": "Te on I's site"}, "method": {"name": "r²SCAN+rVV10 supercell at one k-point, searched from several starting structures in PBEsol, corrected for its size, and set against HSE06's band edges", "program": "VASP 6.6.1, with our DFT code for the band edges and the permittivity, and pydefect 0.10.1 for the correction", "known_error": "Twenty-four acceptors' levels were 0.26 eV from measured ones on average, and mostly too deep; formation energies were 0.5 eV off for Schottky and Frenkel pairs, nearly all in halides, and a like calculation of neutral oxygen vacancies was 0.8 eV off."}, "notes": ["Charges from +3 to −1 were calculated, in a supercell of 48 atoms whose images lie 12.4 Å apart. There, at one mean-value k-point, away from Γ, VASP relaxed 16 defect structures with PBEsol, and then, with r²SCAN+rVV10, the best at each charge that the defect held. A relaxation stops, often at its first step in the second functional, once it is predicted to gain under 4 meV more in the first or 8 meV in the second, and that gain is counted. One that runs out of steps may have up to 50 meV left. The size correction (after Kumagai and Oba) uses a static permittivity of 22 to 60 by axis.", "The remaining notes are on the crystal's structure and ground state.", "Without spin–orbit coupling, the gap in r²SCAN+rVV10 of a halide of Tl or Pb is typically about 10% too narrow.", "With spin–orbit coupling a gap in r²SCAN+rVV10 is usually too narrow, so it needn't be nearer the real one than the gap without."], "structure": {"cell": {"a": 8.664, "b": 4.443, "c": 10.485}, "sites": [["Pb", "4c", 0.1639, 0.25, 0.1546], ["I", "4c", 0.0004, 0.25, 0.6708], ["Br", "4c", 0.3428, 0.25, 0.4464]], "relaxed_in": "r²SCAN+rVV10", "starting_structure": "a calculated one from the Materials Project"}, "values": {"host_band_gap_eV": 3.26, "stable_charges": [3, 0, -1], "further_charges_may_be_stable": true, "transition_levels": [{"charges": "+3/0", "above_valence_band_eV": 0.94, "below_conduction_band_eV": 2.32}, {"charges": "0/-1", "above_valence_band_eV": 1.11, "below_conduction_band_eV": 2.15}], "formation_energy_with_fermi_level_at_valence_band_top_eV": {"+3": -1.44, "+2": -0.12, "+1": 0.45, "0": 1.36, "-1": 2.48}, "formation_energy_with_fermi_level_in_mid_gap_eV": 0.85, "growth_for_these_energies": {"favours_the_defect": "most", "chemical_potentials_from_elements_at_0_K_eV": {"Te": -0.89, "I": -1.06}, "in_equilibrium_with": ["I₂ gas at 1000 K and 1 bar", "solid PbBr₂ from the Materials Project", "solid PbTe from the Materials Project"]}, "unpaired_electrons": {"+3": 0, "0": 1, "-1": 0}, "capture_of_a_carrier": {"charge_before": 0, "captures": "electron", "zero_phonon_line_eV": 2.14, "relaxation_energy_eV": 0.64, "mean_phonon_energy_meV": 10, "huang_rhys_factor": 64.0, "classical_barrier_to_nonradiative_capture_eV": 0.87, "emission_peak_if_radiative_eV": 1.5, "emission_width_at_300_K_eV": 0.43}}, "ground_state": {"method": "r²SCAN+rVV10", "program": "our DFT code", "energy_above_hull_meV_per_atom": 0, "magnetic_order": "none"}, "notes_on_the_results": {"notes": ["Aligned by the mean electrostatic potential, HSE06's valence-band top lies 0.30 eV below r²SCAN+rVV10's, and its conduction-band bottom 0.11 eV above r²SCAN+rVV10's, whose gap is 2.84 eV with the supercell's settings. These values leave out spin–orbit coupling, which narrows the ground state's gap by 0.75 eV. Unless it is said below, a deep level stays put while those edges move, so its depth changes by that edge's shift.", "The level (+3/0) takes more than one electron at once (negative U), and there the charge +2 lies 0.39 eV higher and +1 lies 0.02 eV higher.", "At a charge of −1, it has 4 Pb at 3.03 to 3.39 Å and 5 Br at 3.72 to 3.98 Å, where I had 4 Pb at 3.21 to 3.66 Å and 5 Br at 3.79 to 3.91 Å. At a charge of 0, with one unpaired electron and 76% of the atoms' spin on one Te, it has 4 Pb at 3.15 to 3.57 Å and 5 Br at 3.64 to 4.00 Å, where I had 4 Pb at 3.21 to 3.66 Å and 5 Br at 3.79 to 3.91 Å. At a charge of +3, it has 3 Br at 2.66 to 2.97 Å, 1 I at 2.83 Å and 2 Pb at 3.29 to 3.52 Å, where I had 4 Pb at 3.21 to 3.66 Å and 5 Br at 3.79 to 3.91 Å (of which 2 Pb are now 4.85 to 5.35 Å away and 2 Br are now 4.77 to 5.20 Å away), and lies 2.1 Å off the site, and one Br atom has moved 3.0 Å towards the defect's site.", "At a charge of +1 it or the atoms near it can rearrange, but the best such structure that was found misses being stable by 0.02 eV where it comes nearest: it has 2 Br at 2.59 to 3.79 Å and 4 Pb at 3.22 to 3.72 Å, where I had 4 Pb at 3.21 to 3.66 Å and 5 Br at 3.79 to 3.91 Å (of which 3 Br are now 4.01 to 4.15 Å away), and lies 0.5 Å off the site, and one Br atom has moved 0.9 Å towards the defect's site.", "At a charge of 0 the defect can capture an electron from the conduction-band bottom, which frees 2.14 eV. The atoms then move, by 8.4 amu^½ Å in mass-weighted distance, and give 0.64 eV to phonons, so the emission peaks at 1.50 eV. Of that relaxation, 0.22 eV is the correction for the cell's size, mostly for the ions' polarisation beyond it. The motion and its forces are only those within the cell. By the forces that set off that motion, the phonons' mean energy is 10 meV, and so the Huang–Rhys factor is 64. That makes the band 0.19 eV wide at half its height in the cold, and 0.43 eV at 300 K. The two states' parabolas cross 0.87 eV up, which is the classical barrier to capture without light. Any error in HSE06's gap passes into these energies. Stiff modes rule the phonons' mean energy, so the Huang–Rhys factor is a lower bound. In our tests in GaN, this method's emission peaks were 0.15 to 0.9 eV too low.", "Br₂ and I₂ are taken as no richer than at 1000 K and 1 bar, and all else is at 0 K. With the Fermi level less than 0.48 eV above the valence-band top, or less than 0.78 eV below the conduction-band bottom, its energy is below zero, so it would form until it had pushed the Fermi level back.", "At a charge of +3 it has moved so far that it is really an interstitial beside a vacancy. Only the nearest neighbours are listed, so longer bonds may be left out. In such a compound of Pb, HSE06's gap may be too wide as well as too narrow, and the levels' depths err with it. The edges' error also passes into the formation energies of charged states, and of those with a shallow or localised carrier."]}, "run_times": {"this_property": ["Our DFT code, r²SCAN single point, 2 runs (12 atoms): 7 s (45 k-points) and 16 s (108 k-points) on 4 vCPUs (AMD EPYC).", "Our DFT code, r²SCAN single point with band energies, 3 runs (12 atoms): from 15 s (45 k-points, bands at 64 k-points) to 43 s (72 k-points, bands at 4 k-points) on 4 vCPUs, summing to 81 s.", "Our DFT code, r²SCAN single point with band energies (12 atoms, 45 k-points, bands at 27 k-points): 3 s on one H100 GPU.", "Our DFT code, HSE06 single point with band energies (12 atoms, 45 k-points, bands at 7 k-points): 3.0 min on 16 vCPUs (Intel Xeon).", "Our DFT code, r²SCAN DFPT Γ-point phonons, permittivity and Born charges with their ground state (12 atoms, 45 k-points, 84-point k-mesh for the density and further k-points of its own for the field's response): 6 s on one H100 GPU.", "Our DFT code, r²SCAN DFPT Γ-point phonons with their ground state (12 atoms, 96 k-points): 46 s on 16 vCPUs (AMD EPYC).", "pydefect, finite-size charge corrections, 19 runs: 2 to 3 s each on 4 vCPUs, summing to 39 s.", "Its runs, timed or not, include those on the perfect crystal, and any on an element, but not those behind its hull of competing phases."]}}